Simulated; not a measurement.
{"formula": "K2PdF6", "space_group": "P-3m1", "property": "effective masses", "method": {"name": "r²SCAN without spin–orbit coupling or phonons, as the bare bands' conductivity masses, averaged over each edge's carriers at 300 K", "program": "The DFT code and BoltzTraP2 26.3.1"}, "notes": ["A carrier's mass is the harmonic mean over directions.", "The distance to the next band is the least at one k-point, among the states within 0.1 eV of the edge.", "Values are capped at 50 mₑ. A heavier mass is only rough, and the interpolation's noise can make it far too light.", "The remaining notes are on the crystal's structure and ground state.", "In our tests on compounds of Rh, Ir, Pd, Pt or Au with oxygen or a halogen, the gap in r²SCAN was typically 30 to 50% narrower than HSE06's, which may itself be too wide."], "caution": "Some of these results are doubtful; see the notes after them.", "structure": {"cell": {"a": 5.709, "c": 4.616}, "sites": [["K", "2d", "1/3", "2/3", 0.2835], ["Pd", "1a", 0, 0, 0], ["F", "6i", 0.1627, 0.8373, 0.7736]], "relaxed_in": "r²SCAN", "starting_structure": "a calculated one from the Materials Project"}, "values": {"electron_mass_mₑ": 4.5, "electron_masses_by_direction_mₑ": {"in the ab plane": 3.0, "along c": "over 50"}, "electron_density_of_states_mass_mₑ": 14, "effective_density_of_conduction_states_at_300_K_per_cm3": 1.3e+21, "conduction_bottom_at": "L", "distance_to_the_next_conduction_band_eV": 0.1, "hole_mass_mₑ": 6.8, "hole_masses_by_direction_mₑ": {"in the ab plane": 11, "along c": 3.9}, "hole_density_of_states_mass_mₑ": 14, "effective_density_of_valence_states_at_300_K_per_cm3": 1.3e+21, "valence_top_at": "H", "distance_to_the_next_valence_band_eV": 0.03}, "ground_state": {"method": "r²SCAN", "program": "dft", "energy_above_hull_meV_per_atom": 0, "magnetic_order": "none"}, "notes_on_the_results": {"notes": ["Electrons, whose edge lies at L: 3.03 mₑ in the ab plane and 120 along c, with a harmonic mean of 4.49. Their density-of-states mass, with all bands and valleys, is 13.6 mₑ. At the edge's own wavevector, the next band lies 0.32 eV higher. Among the states within 0.1 eV of the edge, that vertical distance falls to about 0.10 eV.", "The valence band comes within 0.02 eV of its top at L too.", "The gap of these bands, 2.61 eV, is well under HSE06's with spin–orbit coupling, 4.38, so their edges may be other states than the real ones, or have other shapes.", "The remaining notes are on the crystal's structure and ground state.", "Learned potentials relaxed some other structures of this formula and put them higher, and DFT didn't calculate them, so one may still be lower."], "on_the_method": {"known_error": "We have no test on bands as narrow as its electrons' and holes', whose masses depend strongly on the functional, and whose real carriers often hop as small polarons."}}, "run_times": {"this_property": ["r²SCAN single point with band energies, 3 runs (9 atoms, 80 k-points): from 3 s (bands at 1 k-point) to 6 s (bands at 30 k-points) on 4 vCPUs (AMD EPYC), summing to 15 s.", "r²SCAN single point with band energies, 3 runs (9 atoms, 80 k-points): from 6 s (bands at 230 k-points) to 11 s (bands at 320 k-points) on 16 vCPUs (AMD EPYC), summing to 25 s.", "BoltzTraP2, band interpolation and Boltzmann transport (9 atoms, 5 bands, 290 irreducible k-points): 7 s on 4 vCPUs (AMD EPYC).", "Together these used 8.1 vCPU-minutes."]}}